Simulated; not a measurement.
{"formula": "Zr7As2P2", "space_group": "Imm2", "property": "Bader charges", "method": {"name": "r²SCAN, with Bader's analysis of the density", "program": "our DFT code", "known_error": "In our tests on over 100 crystals, our DFT code's and VASP's mean charges of an element differed by 0.01 e in the median, and by about 0.3 e at most, in perchlorates, where our DFT code's match a calculation with all the electrons."}, "notes": ["Sites are numbered by element in the order of the structure's list, and are given only where an element's atoms differ by 0.05 e or more.", "A Bader charge is not an oxidation state: in a salt it's usually smaller, and in an alloy it also counts how the atoms share the space.", "Our own script averages the atoms' charges, and gives any maximum of the density on a bond between two like atoms of a non-metal or metalloid to those atoms.", "Electrons between the atoms, as in an electride, count as an atom's unless the density has a maximum there."], "structure": {"cell": {"a": 3.66, "b": 14.045, "c": 8.356}, "sites": [["Zr", "2a", 0, 0, 0], ["Zr", "4d", 0, 0.117, 0.4068], ["Zr", "4d", 0, 0.3218, 0.6165], ["Zr", "4d", 0, 0.3524, 0.2349], ["As", "2a", 0, 0, 0.6699], ["As", "2b", 0, 0.5, 0.7536], ["P", "4d", 0, 0.2454, 0.9198]], "relaxed_in": "r²SCAN", "starting_structure": "a calculated one from the Alexandria database"}, "values": {"mean_charges_e": {"Zr": 1.08, "As": -1.78, "P": -2.01}, "charges_of_unlike_sites_e": {"Zr1": 1.06, "Zr2": 1.23, "Zr3": 0.87, "Zr4": 1.16, "As1": -1.74, "As2": -1.81}, "mean_basin_volumes_Å3": {"Zr": 17.1, "As": 24.9, "P": 22.7}}, "ground_state": {"method": "r²SCAN", "program": "our DFT code", "energy_above_hull_meV_per_atom": 19, "magnetic_order": "none"}, "run_times": {"this_property": ["Our DFT code, r²SCAN single point with Bader charges (11 atoms, 480 k-points): 24 s on 16 vCPUs (Intel Xeon)."]}}